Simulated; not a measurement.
{"formula": "CsIn4Br5", "space_group": "I4/mmm", "property": "electric field gradients and quadrupole couplings", "method": {"name": "r²SCAN+rVV10", "program": "dft", "known_error": "In our tests on 74 crystals, 83 quadrupole couplings of various elements lay typically 10% from the measured ones, and within 25% four times in five, though small ones can be far off."}, "notes": ["The gradients are for atoms at rest. Vzz is the tensor's principal value of largest size. A coupling is the size of eQVzz/h, for the isotope's tabulated quadrupole moment Q (Stone, IAEA, INDC(NDS)-0833, 2021). A site's number counts its element's sites in the structure's order.", "Spin–orbit coupling is left out, which can move the gradients at and beside In. In our tests it moved some heavy elements' by next to nothing, and Bi's in Bi₂Se₃ by over half.", "The remaining notes are on the crystal's structure and ground state.", "The gap of a halide in r²SCAN+rVV10 is typically 25 to 35% too narrow, by our tests."], "values": {"sites": {"Cs": {"Vzz_1e21_V_per_m2": 8.3, "asymmetry": 0.0, "isotope": "133Cs", "quadrupole_coupling_size_MHz": 0.688, "highest_NQR_line_MHz": 0.148}, "In1": {"Vzz_1e21_V_per_m2": -2.89, "asymmetry": 0.0, "isotope": "115In", "quadrupole_coupling_size_MHz": 53.9, "highest_NQR_line_MHz": 8.98}, "In2": {"Vzz_1e21_V_per_m2": -4.01, "asymmetry": 0.0, "isotope": "115In", "quadrupole_coupling_size_MHz": 74.9, "highest_NQR_line_MHz": 12.5}, "Br1": {"Vzz_1e21_V_per_m2": 7.94, "asymmetry": 0.0, "Vzz_axis": "along c (towards a neighbouring In)", "isotope": "79Br", "quadrupole_coupling_size_MHz": 59.3, "highest_NQR_line_MHz": 29.6}, "Br2": {"Vzz_1e21_V_per_m2": -1.17, "asymmetry": 0.0, "Vzz_axis": "along c (towards a neighbouring In)", "isotope": "79Br", "quadrupole_coupling_size_MHz": 8.72, "highest_NQR_line_MHz": 4.36}, "Br3": {"Vzz_1e21_V_per_m2": -0.025, "asymmetry": 0.0, "Vzz_axis": "along c (towards a neighbouring In)", "isotope": "79Br", "quadrupole_coupling_size_MHz": 0.188, "highest_NQR_line_MHz": 0.094}}}, "structure": {"cell": {"a": 4.75, "c": 33.463}, "sites": [["Cs", "2a", 0, 0, 0], ["In", "4e", 0, 0, 0.2016], ["In", "4e", 0, 0, 0.3975], ["Br", "2b", 0, 0, 0.5], ["Br", "4e", 0, 0, 0.1092], ["Br", "4e", 0, 0, 0.3056]], "relaxed_in": "r²SCAN+rVV10", "starting_structure": "a calculated one, made by putting other elements into a structure from the Materials Project or the Crystallography Open Database and relaxing it with the learned potential PET-OMat"}, "ground_state": {"method": "r²SCAN+rVV10", "program": "dft", "energy_above_hull_meV_per_atom": 95, "magnetic_order": "none"}, "notes_on_the_results": {"notes": ["By Löwdin's projections, Br1's p orbital along the axis of Vzz holds 1.77 electrons, and the two across it 1.79 each on average; Br2's p orbital along the axis of Vzz holds 1.78 electrons, and the two across it 1.79 each on average; Br3's p orbital along the axis of Vzz holds 1.77 electrons, and the two across it 1.79 each on average. These counts move charge from anions to cations, so they compare only between sites with like neighbours, and to about 0.03 electron. In our tests an imbalance of under 0.2 electron followed the gradient poorly.", "The remaining notes are on the crystal's structure and ground state.", "Another structure of this formula, one from Alexandria in space group C2/m, lies 11 meV per atom below the crystal."]}, "run_times": {"this_property": ["r²SCAN+rVV10 single point with electric field gradients (10 atoms, 128 k-points): 30 s on 4 vCPUs (Intel Xeon).", "r²SCAN+rVV10 single point (10 atoms, 128 k-points): 38 s on 4 vCPUs (Intel Xeon).", "Together these used 4.5 vCPU-minutes."]}}